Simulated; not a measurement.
{"formula": "Ag4Se2S", "space_group": "C2/m", "property": "band gap", "method": {"name": "HSE06, without phonons or spin–orbit coupling", "program": "dft", "known_error": "In our tests HSE06 closed several narrow gaps, of up to 0.3 eV, and an optical one of 0.75 eV. A zero can also be false where the real crystal has a lower symmetry."}, "notes": ["The calculation keeps the crystal's symmetry, so it could miss a gap that needs orbitals or charges to order, or atoms to pair.", "The remaining notes are on the crystal's structure and ground state.", "r²SCAN puts Cu's and Ag's filled d levels too high, so such a compound's gap is typically 0.6 to 1.1 eV too narrow, and can close."], "structure": {"cell": {"a": 11.824, "b": 4.251, "c": 7.171, "beta": 125.79}, "sites": [["Ag", "4i", 0.1524, 0, 0.8584], ["Ag", "4i", 0.3538, 0, 0.7615], ["Se", "4i", 0.3709, 0, 0.394], ["S", "2a", 0, 0, 0]], "relaxed_in": "r²SCAN", "starting_structure": "a calculated one from the Alexandria database"}, "values": {"band_gap_eV": 0.0}, "ground_state": {"method": "r²SCAN", "program": "dft", "energy_above_hull_meV_per_atom": 64, "band_gap_eV": 0.0, "magnetic_order": "none"}, "notes_on_the_results": {"notes": ["The valence and conduction bands overlap, by at least 0.06 eV."]}, "run_times": {"this_property": ["HSE06 single point with band energies (7 atoms, 108 k-points, bands at 12 k-points): 48 s on 16 vCPUs (Intel Xeon).", "HSE06 single point (7 atoms, 108 k-points): 11 s on 16 vCPUs (AMD EPYC).", "Together these used 16 vCPU-minutes."]}}